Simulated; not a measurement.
{"material": "amorphous SiO₂/largely crystalline HfO₂ with an oxide layer of 50% In and 50% La, at 10.9×10¹⁴ cations/cm²", "family": "thinner and thicker dipole layers between amorphous silica and largely crystalline hafnia", "design": {"dopant": "In", "codopant": "La", "share": 50, "cations": 12}, "added_cations_1e14_per_cm2": {"In": 5.44, "La": 5.44}, "method": "Learned potentials made this structure. NEP89 quenched the two films, and PET-MAD relaxed them, and then, with every mass set to 25 u, melted the middle of the stack at 5000 K, held it at 3200 K for 4.5 ps, cooled it to 1400 K in 9 ps and then to 100 K, and relaxed it. r²SCAN at 500 eV (PAW, Γ point, dipole correction) then relaxed it for up to 12 steps, towards 0.12 eV/Å. Atoms tagged 0 stayed where the potentials put them, and those tagged 2 moved as one body. The undoped stacks' and crystalline oxides' values were calculated beforehand in the DFT code, with the same PAW files. A threshold shift is the vacuum step of a blank, which is the same stack with a layer of HfO₂, less this stack's. The blank's layer has as many cations as this one. What HSE06 adds to the blank is taken from a blank with eight. No cell was tested for whether bonds still join the silica to the hafnia.", "check_against_measurements": "At this dose the method failed its check. With La, Al and Y, mean shifts from the blank were 0.37 V off, where predicting no shift gives 0.29, though the three came out in the measured order. From the stack with no layer, which wasn't the check's zero, they were 0.20 V off. The measured values were interpolated or scaled from other doses, and the other elements and quantities are unchecked at this one. No measured shift was compared for In. Measured with La alone, in other stacks: −55 mV for each 10¹⁴/cm² (Suarez-Segovia et al., IEEE Electron Device Letters), and −0.35 V from a cap of unknown dose (Sato et al., VLSI Symposium 2008).", "limits": "There is no silicon channel, gate metal or fixed charge, and the layer was put at the interface by hand. The potentials have no explicit long-range electrostatics. PET-MAD's energies favour large dipoles more than r²SCAN's do, so it probably exaggerates differences between layers. The slab's free faces can set its gap. The melt's height is fixed by an assumed volume for each oxide, which the added thickness mostly repeats.", "note": "This is one small glass. Its step scatters from glass to glass by 0.6 to 1.2 V, depending on the layer, so only the mean of many is a prediction. A state's shares are as the DFT code divides it among the atoms, and another division would give other shares.", "zero_of_the_shifts": "The blank only adds HfO₂ to HfO₂, which should shift nothing, yet its vacuum step lies 0.41 ± 0.05 V from that of the stack with no layer, for an unknown cause. So the zero of these shifts is unsure by about that much, and those from the blank were mostly more negative than the measured ones.", "threshold_shift_of_all_cells_V": {"mean": -0.712, "standard_error": 0.066, "cells": 126, "mean_from_the_stack_with_no_layer": -0.309}, "r2SCAN": {"vacuum_step_hafnia_less_silica_eV": -3.402, "slab_gap_eV": 1.91, "highest_filled_state_shares": {"Si": 0.03, "O": 0.94, "Hf": 0.0, "La": 0.02, "In": 0.0}, "lowest_empty_state_shares": {"Si": 0.0, "O": 0.49, "Hf": 0.26, "La": 0.02, "In": 0.23}, "threshold_shift_V": 0.841, "largest_force_left_eV_per_angstrom": 0.276, "dopants": {"In": {"effective_coordination_number": 4.8, "oxygen_bond_angstrom": 2.138, "share_of_its_oxygens_on_Si": 0.38, "share_of_its_oxygens_on_Hf": 0.65}, "La": {"effective_coordination_number": 4.92, "oxygen_bond_angstrom": 2.383, "share_of_its_oxygens_on_Si": 0.42, "share_of_its_oxygens_on_Hf": 0.5}}, "Si_O_Si_bridges": 38, "oxygens_on_one_Si": 20, "O_O_bonds": 0}, "structure_from_the_learned_potentials": {"cell_angstrom": [10.5, 10.5, 31.0], "elements": "Si O O O O O Si Si Si O O Si O O O O Si O Si O O Si Si O O O Si O O Si O O Si Si O Si O Si O O Si Si Si O O O O O Si O O O O O O O O O Si O O O Si O Si O Si O O O Si O Hf Hf Hf O O O O O O O O O O O O Hf Hf Hf O O Hf Hf Hf O Hf Hf O Hf Hf O O O O O Hf O O O Hf Hf O Hf O O O Hf O Hf O O O O O O O O Hf O O O O O O Hf Hf Hf O Hf O O O O O O O O La O In O In O In In O O O La O O O O O In O La O La La O La In", "tags": "111000101110100101011000000101000111100011001001010100101011011010010101222211222112211111121122212121211122111121112212211112222212212122211122111111111111111111111111111111", "positions_angstrom": [[9.406, 5.144, 11.643], [8.904, 5.392, 10.08], [5.136, 9.819, 10.332], [1.648, 9.165, 5.801], [3.771, 7.743, 5.423], [7.476, 1.032, 6.064], [6.829, 3.991, 12.521], [8.667, 5.42, 8.477], [6.609, 5.796, 14.93], [2.657, 9.793, 11.305], [4.367, 2.207, 11.565], [5.131, 8.196, 6.21], [8.771, 9.61, 15.5], [7.151, 5.95, 8.357], [3.136, 3.356, 7.366], [5.112, 6.293, 15.369], [9.757, 3.975, 6.455], [8.438, 4.057, 12.407], [4.71, 3.02, 7.339], [6.653, 1.343, 10.366], [1.922, 4.373, 9.492], [0.182, 9.459, 6.417], [2.316, 7.725, 6.12], [6.136, 0.165, 8.086], [9.752, 8.157, 6.08], [8.655, 4.036, 7.644], [6.038, 0.501, 6.527], [9.79, 9.384, 12.407], [9.465, 2.635, 5.65], [1.547, 5.304, 10.81], [4.958, 1.707, 6.4], [1.26, 6.576, 5.7], [10.224, 6.617, 6.265], [4.019, 8.948, 11.076], [6.22, 3.911, 11.017], [5.555, 2.528, 10.422], [6.404, 5.33, 13.375], [5.891, 5.716, 7.368], [1.317, 1.88, 8.668], [0.708, 3.971, 7.172], [6.501, 10.351, 9.647], [4.71, 0.061, 15.183], [0.189, 0.71, 8.827], [9.818, 6.382, 7.836], [6.242, 2.677, 13.313], [0.458, 9.828, 7.993], [9.933, 0.17, 5.701], [7.747, 9.373, 9.8], [9.016, 1.282, 6.418], [0.348, 4.429, 11.591], [6.062, 6.858, 6.194], [0.043, 0.272, 10.338], [9.345, 1.273, 8.038], [4.539, 5.926, 8.26], [3.665, 7.677, 10.077], [2.402, 7.455, 7.73], [6.917, 4.493, 15.903], [9.585, 5.311, 5.527], [7.513, 0.076, 15.838], [2.765, 5.374, 11.841], [4.741, 8.423, 7.781], [3.976, 9.224, 15.771], [0.885, 1.91, 16.8], [5.104, 2.772, 8.883], [4.615, 2.328, 13.19], [5.697, 9.625, 5.704], [1.774, 3.389, 8.237], [0.907, 6.732, 10.442], [5.662, 4.224, 6.769], [9.328, 6.586, 12.377], [3.788, 7.325, 8.536], [4.133, 0.872, 13.883], [4.435, 4.524, 25.137], [7.935, 9.776, 25.155], [6.184, 1.859, 24.04], [7.935, 0.744, 23.763], [9.603, 7.525, 18.28], [6.267, 10.25, 14.844], [6.186, 8.482, 25.524], [4.436, 3.27, 23.552], [7.938, 8.525, 23.57], [6.182, 6.732, 21.962], [5.905, 4.116, 21.321], [6.182, 5.671, 25.57], [6.181, 0.425, 25.576], [2.921, 4.218, 21.255], [9.632, 1.322, 21.887], [4.146, 7.166, 16.995], [4.45, 0.167, 21.666], [6.221, 7.688, 20.017], [0.864, 8.686, 20.25], [4.435, 0.743, 23.755], [1.12, 5.204, 21.533], [0.958, 10.274, 21.569], [4.434, 9.778, 25.152], [0.934, 0.744, 23.756], [0.934, 4.525, 25.142], [9.703, 2.143, 19.947], [4.437, 8.523, 23.568], [6.455, 2.551, 20.171], [7.933, 4.523, 25.14], [2.715, 1.338, 21.947], [2.685, 0.428, 25.573], [1.343, 0.387, 16.587], [7.946, 8.835, 20.01], [6.036, 3.461, 18.438], [2.686, 7.113, 24.049], [9.681, 3.232, 25.515], [9.621, 9.302, 21.756], [4.693, 1.096, 16.507], [4.439, 5.428, 21.69], [9.602, 7.702, 20.265], [9.688, 8.484, 25.526], [7.888, 10.306, 21.523], [9.746, 6.266, 21.841], [2.98, 9.422, 21.158], [7.935, 5.999, 23.757], [9.684, 1.862, 24.044], [4.664, 8.634, 18.818], [9.686, 7.115, 24.05], [2.686, 5.672, 25.57], [7.853, 1.037, 19.886], [6.222, 1.39, 21.969], [7.775, 6.244, 19.951], [5.958, 9.386, 21.27], [2.686, 3.232, 25.508], [0.93, 3.271, 23.558], [9.686, 0.427, 25.577], [2.685, 1.861, 24.038], [7.934, 3.272, 23.555], [3.682, 5.4, 17.639], [9.684, 5.672, 25.57], [0.936, 5.996, 23.756], [2.64, 6.704, 21.96], [0.935, 8.522, 23.568], [8.362, 8.013, 16.782], [0.935, 9.778, 25.151], [6.185, 7.114, 24.048], [6.184, 3.23, 25.509], [2.68, 7.798, 19.939], [0.484, 3.613, 20.489], [2.333, 7.956, 17.96], [4.436, 5.997, 23.751], [2.685, 8.484, 25.522], [4.426, 6.543, 20.06], [1.201, 6.203, 19.81], [8.252, 3.56, 20.3], [9.22, 4.854, 17.374], [9.738, 8.367, 10.344], [7.111, 9.794, 17.279], [1.691, 8.95, 15.967], [7.728, 6.938, 15.179], [5.285, 10.442, 18.11], [2.531, 6.875, 15.746], [7.32, 5.126, 18.157], [7.834, 5.09, 21.71], [4.745, 1.166, 19.788], [0.23, 2.646, 15.489], [7.657, 1.634, 16.046], [1.139, 0.228, 12.457], [0.895, 0.911, 19.969], [1.446, 8.78, 13.92], [10.272, 7.547, 15.877], [6.558, 7.09, 17.809], [3.896, 3.435, 14.114], [9.88, 7.989, 13.864], [10.138, 2.118, 17.935], [4.434, 3.598, 16.35], [2.152, 2.828, 17.379], [0.897, 5.949, 17.34], [2.544, 2.537, 19.724], [4.518, 8.322, 12.47], [3.366, 6.751, 13.438], [8.874, 3.2, 16.201]]}, "structure_after_r2SCAN": {"cell_angstrom": [10.5, 10.5, 31.0], "elements": "Si O O O O O Si Si Si O O Si O O O O Si O Si O O Si Si O O O Si O O Si O O Si Si O Si O Si O O Si Si Si O O O O O Si O O O O O O O O O Si O O O Si O Si O Si O O O Si O Hf Hf Hf O O O O O O O O O O O O Hf Hf Hf O O Hf Hf Hf O Hf Hf O Hf Hf O O O O O Hf O O O Hf Hf O Hf O O O Hf O Hf O O O O O O O O Hf O O O O O O Hf Hf Hf O Hf O O O O O O O O La O In O In O In In O O O La O O O O O In O La O La La O La In", "tags": "111000101110100101011000000101000111100011001001010100101011011010010101222211222112211111121122212121211122111121112212211112222212212122211122111111111111111111111111111111", "positions_angstrom": [[9.532, 4.963, 11.584], [8.967, 5.323, 10.069], [5.319, 9.672, 10.387], [1.648, 9.165, 5.801], [3.771, 7.743, 5.423], [7.476, 1.032, 6.064], [7.072, 3.651, 12.368], [8.667, 5.42, 8.477], [7.063, 5.268, 14.804], [2.805, 9.865, 11.252], [4.503, 2.022, 11.458], [5.131, 8.196, 6.21], [9.182, 9.108, 15.238], [7.151, 5.95, 8.357], [3.136, 3.356, 7.366], [5.575, 5.636, 15.36], [9.757, 3.975, 6.455], [8.664, 3.705, 12.244], [4.71, 3.02, 7.339], [6.787, 1.249, 10.289], [1.977, 4.405, 9.439], [0.182, 9.459, 6.417], [2.316, 7.725, 6.12], [6.136, 0.165, 8.086], [9.752, 8.157, 6.08], [8.655, 4.036, 7.644], [6.038, 0.501, 6.527], [9.949, 9.165, 12.263], [9.465, 2.635, 5.65], [1.645, 5.224, 10.807], [4.958, 1.707, 6.4], [1.26, 6.576, 5.7], [10.224, 6.617, 6.265], [4.087, 8.912, 11.09], [6.34, 3.762, 10.944], [5.659, 2.398, 10.323], [6.668, 5.002, 13.234], [5.891, 5.716, 7.368], [1.317, 1.88, 8.668], [0.708, 3.971, 7.172], [6.595, 10.253, 9.587], [5.143, -0.333, 14.903], [0.189, 0.71, 8.827], [9.818, 6.382, 7.836], [6.487, 2.338, 13.151], [0.458, 9.828, 7.993], [9.933, 0.17, 5.701], [7.86, 9.296, 9.623], [9.016, 1.282, 6.418], [0.486, 4.283, 11.534], [6.062, 6.858, 6.194], [0.042, 0.261, 10.329], [9.345, 1.273, 8.038], [4.539, 5.926, 8.26], [3.698, 7.642, 10.095], [2.402, 7.455, 7.73], [7.462, 3.906, 15.612], [9.585, 5.311, 5.527], [7.9, -0.451, 15.55], [2.919, 5.146, 11.775], [4.741, 8.423, 7.781], [4.511, 8.858, 15.707], [1.353, 1.346, 16.55], [5.104, 2.772, 8.883], [4.856, 2.001, 13.042], [5.697, 9.625, 5.704], [1.774, 3.389, 8.237], [0.996, 6.665, 10.577], [5.662, 4.224, 6.769], [9.372, 6.269, 12.494], [3.788, 7.325, 8.536], [4.474, 0.522, 13.697], [4.858, 3.824, 24.826], [8.358, 9.076, 24.844], [6.608, 1.159, 23.729], [8.358, 0.044, 23.451], [10.019, 6.906, 18.039], [6.676, 9.815, 14.503], [6.61, 7.782, 25.213], [4.859, 2.571, 23.241], [8.362, 7.826, 23.258], [6.604, 6.061, 21.66], [6.315, 3.456, 21.024], [6.606, 4.971, 25.258], [6.605, -0.275, 25.265], [3.344, 3.581, 20.875], [10.047, 0.707, 21.593], [4.543, 6.664, 16.788], [4.878, -0.428, 21.3], [6.648, 7.073, 19.717], [1.287, 8.072, 19.99], [4.858, 0.043, 23.444], [1.541, 4.562, 21.189], [1.38, 9.652, 21.276], [4.858, 9.078, 24.84], [1.358, 0.045, 23.444], [1.358, 3.825, 24.831], [10.108, 1.512, 19.629], [4.86, 7.823, 23.257], [6.865, 1.935, 19.814], [8.357, 3.823, 24.829], [3.126, 0.698, 21.645], [3.108, -0.272, 25.262], [2.015, -0.113, 16.662], [8.374, 8.221, 19.726], [6.464, 2.982, 18.169], [3.11, 6.414, 23.738], [10.105, 2.532, 25.204], [10.035, 8.693, 21.483], [5.186, 0.728, 16.215], [4.856, 4.786, 21.355], [10.032, 7.075, 19.998], [10.111, 7.784, 25.214], [8.303, 9.691, 21.195], [10.174, 5.622, 21.571], [3.409, 8.792, 20.885], [8.359, 5.299, 23.446], [10.107, 1.162, 23.733], [5.053, 8.047, 18.581], [10.11, 6.415, 23.739], [3.11, 4.972, 25.259], [8.277, 0.422, 19.561], [6.65, 0.767, 21.65], [8.229, 5.63, 19.687], [6.376, 8.76, 21.005], [3.109, 2.532, 25.196], [1.354, 2.572, 23.247], [10.109, -0.273, 25.265], [3.108, 1.161, 23.727], [8.358, 2.572, 23.244], [3.888, 4.939, 17.394], [10.108, 4.972, 25.259], [1.36, 5.296, 23.445], [3.068, 6.042, 21.661], [1.359, 7.822, 23.257], [8.822, 7.538, 16.559], [1.358, 9.079, 24.84], [6.609, 6.414, 23.737], [6.607, 2.53, 25.198], [3.086, 7.185, 19.662], [0.882, 2.981, 20.184], [2.71, 7.433, 17.706], [4.86, 5.297, 23.44], [3.108, 7.784, 25.211], [4.851, 5.928, 19.76], [1.584, 5.606, 19.519], [8.667, 2.929, 19.992], [9.753, 4.215, 17.061], [9.85, 8.327, 10.18], [7.448, 9.23, 16.953], [2.146, 8.514, 15.756], [8.099, 6.448, 15.076], [5.528, 9.809, 17.671], [3.066, 6.544, 15.369], [7.868, 4.564, 17.852], [8.247, 4.439, 21.394], [5.138, 0.571, 19.45], [0.661, 1.797, 15.131], [8.1, 1.086, 15.832], [1.173, 0.189, 12.426], [1.286, 0.271, 19.678], [1.604, 8.827, 13.843], [10.709, 7.075, 15.646], [6.98, 6.519, 17.629], [4.163, 3.109, 13.986], [10.294, 7.73, 13.64], [10.581, 1.537, 17.642], [4.843, 3.167, 16.168], [2.494, 2.449, 17.061], [1.346, 5.435, 16.982], [2.916, 1.882, 19.363], [4.564, 8.236, 12.484], [4.181, 6.177, 13.159], [9.363, 2.605, 15.843]]}, "run_times": ["melt and quench of 2 cells with the learned potential PET-MAD, 64 runs (174 atoms): 2,218 to 4,965 s each on 4 vCPUs (AMD EPYC, Intel Xeon).", "r²SCAN relaxation, 128 runs (174 atoms): 149 to 1,180 s each on 16 vCPUs (AMD EPYC, Intel Xeon).", "HSE06 single point, 4 runs (174 atoms): 470 to 795 s each on 16 vCPUs (AMD EPYC, Intel Xeon)."]}